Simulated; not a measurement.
{"formula": "CsCN7", "space_group": "P2_12_12_1", "property": "band gap", "method": {"name": "HSE06, without phonons or spin–orbit coupling, but for the values that name the coupling", "program": "dft"}, "notes": ["HSE06's band edges were sought on its k-mesh, at points where the ground state's bands lie at or near their edges, and where its own levels pointed to a narrower gap. So a place that symmetry doesn't fix is usually taken from those bands, and is only rough.", "Coordinates of k are in the reciprocal axes of the conventional cell."], "values": {"band_gap_eV": 4.59, "gap_type": "indirect", "valence_top_at": "zone-boundary point k = (0.5, 0, 0)", "conduction_bottom_at": "zone-boundary point k = (0, 0.5, 0)", "least_direct_gap_eV": 4.79, "least_direct_gap_at": "near k = (0.43, 0, 0)", "band_gap_with_spin_orbit_eV": 4.59}, "structure": {"cell": {"a": 4.32, "b": 7.229, "c": 18.715}, "sites": [["Cs", "4a", 0.0808, 0.1415, 0.1723], ["C", "4a", 0.1746, 0.8425, 0.887], ["N", "4a", 0.0409, 0.0413, 0.4761], ["N", "4a", 0.0439, 0.4273, 0.9874], ["N", "4a", 0.0462, 0.0018, 0.8663], ["N", "4a", 0.0767, 0.6974, 0.8495], ["N", "4a", 0.1087, 0.1801, 0.4416], ["N", "4a", 0.1259, 0.2712, 0.6968], ["N", "4a", 0.1442, 0.4505, 0.6868]], "relaxed_in": "r²SCAN", "starting_structure": "a measured one from the Crystallography Open Database"}, "ground_state": {"method": "r²SCAN", "program": "dft", "energy_above_hull_meV_per_atom": 363, "band_gap_eV": 3.65, "magnetic_order": "none"}, "notes_on_the_results": {"notes": ["Spin–orbit coupling doesn't change the gap in r²SCAN on this structure, and so is taken not to change HSE06's."], "on_the_method": {"known_error": "In our tests on crystals other than halides to which it gave 4 to 6 eV, HSE06 missed 14 measured band gaps by 0.4 eV on average, nearly always too narrow, and 28 edges of absorption by as much, either way."}}, "run_times": {"this_property": ["HSE06 single point with band energies (36 atoms, 15 k-points, bands at 9 k-points): 91 s on 16 vCPUs (AMD EPYC).", "r²SCAN+SOC single point with band energies (36 atoms, 16 k-points, with a search for the band edges over many further k-points): 5.6 min on 16 vCPUs (AMD EPYC).", "Together these used 1.9 vCPU-hours.", "Of these, the runs added for a study of the band edges with spin–orbit coupling (methods run: r²SCAN+SOC) used 89 vCPU-minutes.", "A calculation may also rest on runs that weren't added for it."]}}